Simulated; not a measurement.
{"formula": "Al2SeO6", "space_group": "Pnnm", "property": "band gap", "method": {"name": "HSE06, without phonons or spin–orbit coupling, but for the values that name the coupling", "program": "dft"}, "values": {"band_gap_eV": 4.82, "gap_type": "direct", "valence_top_at": "Γ", "conduction_bottom_at": "Γ", "least_direct_gap_eV": 4.82, "band_gap_with_spin_orbit_eV": 4.82}, "structure": {"cell": {"a": 4.474, "b": 4.775, "c": 7.928}, "sites": [["Al", "4e", 0, 0, 0.1912], ["Se", "2c", 0, 0.5, 0], ["O", "4g", 0.1995, 0.1852, 0], ["O", "8h", 0.2257, 0.6632, 0.163]], "relaxed_in": "r²SCAN", "starting_structure": "a calculated one from the Alexandria database"}, "ground_state": {"method": "r²SCAN", "program": "dft", "energy_above_hull_meV_per_atom": 38, "band_gap_eV": 3.47, "magnetic_order": "none"}, "notes_on_the_results": {"notes": ["Spin–orbit coupling doesn't change the gap in r²SCAN on this structure, and so is taken not to change HSE06's."], "on_the_method": {"known_error": "In our tests on crystals other than halides to which it gave 4 to 6 eV, HSE06 missed 14 measured band gaps by 0.4 eV on average, nearly always too narrow, and 28 edges of absorption by as much, either way."}}, "run_times": {"this_property": ["HSE06 single point (18 atoms, 32 k-points): 15 s on 16 vCPUs (AMD EPYC).", "r²SCAN+SOC single point with band energies (18 atoms, 75 k-points, with a search for the band edges over many further k-points): 11 s on 16 vCPUs (AMD EPYC).", "Together these used 6.9 vCPU-minutes.", "Of these, the runs added for a study of the band edges with spin–orbit coupling (methods run: r²SCAN+SOC) used 2.9 vCPU-minutes.", "A calculation may also rest on runs that weren't added for it."]}}